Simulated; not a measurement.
{"formula": "ZnRh2Se4", "space_group": "Fd-3m", "property": "point defect", "of": {"defect": "Zn on Rh's site"}, "method": {"name": "HSE06 supercell at one k-point, with the atoms held where r²SCAN left them after a search in PBEsol, and corrected for its size", "program": "VASP 6.6.1, with our DFT code for the band gap and the permittivities, and pydefect 0.10.1 for the correction"}, "notes": ["Charges from +1 to −1 were calculated, in a supercell of 56 atoms whose images lie 10.5 Å apart. There, at one mean-value k-point, away from Γ, VASP relaxed eight defect structures with PBEsol, and then, with r²SCAN, the best at each charge that the defect held. A relaxation stops, often at its first step in the second functional, once it is predicted to gain under 4 meV more in the first or 8 meV in the second, and that gain is counted. One that runs out of steps may have up to 50 meV left. The size correction (after Kumagai and Oba) uses a static permittivity of 15.4.", "This method has missed carriers that trap themselves on low-spin Co in its oxides, so it may miss one on Rh here, and a level near a band edge may in truth be deeper.", "Only the nearest neighbours are listed, so longer bonds may be left out."], "caution": "Some of these results are doubtful; see the notes after them.", "structure": {"origin_choice": 2, "cell": {"a": 10.454}, "sites": [["Zn", "8a", 0.125, 0.125, 0.125], ["Rh", "16d", 0.5, 0.5, 0.5], ["Se", "32e", 0.2623, 0.2623, 0.2623]], "relaxed_in": "r²SCAN", "starting_structure": "a calculated one, made by putting other elements into a structure from the Materials Project or the Crystallography Open Database and relaxing it with the learned potential PET-OMat"}, "values": {"host_band_gap_eV": 1.33, "stable_charges": [0, -1], "transition_levels": [{"charges": "0/-1", "above_valence_band_eV": null, "below_conduction_band_eV": null}]}, "ground_state": {"method": "r²SCAN", "program": "our DFT code", "energy_above_hull_meV_per_atom": 5, "magnetic_order": "none"}, "notes_on_the_results": {"notes": ["VASP then ran HSE06 on three of the defect's structures and on the perfect cell, with the atoms held. Those are the states that were stable in r²SCAN or might become so, and the hybrid hasn't tested any other charge. The valence-band top is the perfect cell's highest level, moved by r²SCAN's step from its k-point to the true top, and the gap of 1.3 eV is HSE06's by our DFT code.", "A carrier is widely spread in the hybrid. In so small a cell its exchange with itself and the size correction then make its level too deep, so that isn't settled. In our tests such acceptors came out 0.15 to 0.35 eV deeper than measured.", "As the Fermi level rises through the gap, the defect's charge goes from 0 to −1. (0/−1) isn't settled, and came out 0.20 eV above the valence-band top and 1.13 eV below the conduction-band bottom. No positive state was found to be stable in the gap (though the crossing (+1/0) lies only 0.02 eV inside the valence band).", "Counting from the valence-band top, the study from r²SCAN's energies, in the same gap, has (+1/0) at 0.32 eV; (0/−1) at 0.52 eV. Not all of that study's levels are settled.", "At a charge of −1, it has 6 Se at 2.56 to 2.60 Å, where Rh had 6 Se at 2.49 Å. At a charge of 0, with one unpaired electron and 49% of the atoms' spin on six Se and two Rh, it has 6 Se at 2.58 Å, where Rh had 6 Se at 2.49 Å.", "At a charge of 0 a carrier has a wide orbital, which in so small a cell gains up to 0.11 eV too much by exchange with itself, so it may be bound that much less.", "The remaining notes are on the crystal's structure and ground state.", "At its size, the gap in r²SCAN is typically 20 to 40% too narrow, by our tests, and can be under half the real one."], "on_the_method": {"known_error": "This sort of defect wasn't checked systematically, but donors' levels deeper than 0.1 eV were 0.3 eV from measured ones on average, and anion vacancies' 0.5 eV."}}, "run_times": {"this_property": ["Our DFT code, r²SCAN single point (14 atoms, 3×3×3 k-mesh): 6 s on 4 vCPUs (AMD EPYC).", "Our DFT code, HSE06 single point with band energies (14 atoms, 4×4×4 k-mesh, bands at 3 k-points): 89 s on 16 vCPUs (AMD EPYC).", "Our DFT code, r²SCAN single point with band energies (14 atoms, 4×4×4 k-mesh, bands at 4 k-points): 9 s on 4 vCPUs (Intel Xeon).", "Our DFT code, r²SCAN DFPT Γ-point phonons, permittivity and Born charges with their ground state (14 atoms, 5×5×5 k-mesh, further k-points of its own for the field's response): 72 s on 16 vCPUs (AMD EPYC).", "pydefect, finite-size charge corrections, 10 runs: 2 to 3 s each on 4 vCPUs (AMD EPYC), summing to 24 s.", "Its runs, timed or not, include those on the perfect crystal, and the semilocal search for the defect's structures."]}}